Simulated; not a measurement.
{"formula": "CuGaRhO4", "space_group": "Imma", "property": "magnetic ground state among collinear orders", "method": {"name": "r²SCAN+U (U = 3 eV on Cu)", "program": "dft", "known_error": "It can choose the wrong order, or give one to a crystal that really has none, and on three antiferromagnets of divalent Cu in our tests, r²SCAN with a U made the strongest coupling 1.3 to 1.9 times the measured one. Its competing phases and elements may have used any of our builds. Put on one zero, their energies agreed within 0.13 meV per atom in nine of ten, but about one magnetic run in fifty ended in another state."}, "notes": ["The moments are spins alone, and a site's is that within a sphere whose radius is about 0.4 of its atom's shortest bond.", "A label such as O2 counts that element's sites, in the structure's order.", "In our tests on ten oxides and oxychlorides of divalent Cu, the gap in r²SCAN with a U missed measured ones by 0.4 eV on average, and was from 1.0 too narrow to 0.4 too wide.", "Where Cu is beyond divalent, the gap and the moments can be false: r²SCAN with a U gave both to LaCuO₃, whose films are paramagnetic metals (Wang et al., arXiv:2504.07369, 2025)."], "caution": "Some of these results are doubtful; see the notes after them.", "structure": {"cell": {"a": 5.753, "b": 5.969, "c": 8.684}, "sites": [["Cu", "4e", 0, 0.25, 0.6231], ["Ga", "4c", 0.25, 0.25, 0.25], ["Rh", "4a", 0, 0, 0], ["O", "8h", 0, 0.0244, 0.2353], ["O", "8i", 0.2378, 0.25, 0.0187]], "relaxed_in": "r²SCAN+U (U = 3 eV on Cu)", "starting_structure": "a calculated one from the Alexandria database"}, "values": {"magnetic_order": "antiferromagnetic", "kind_of_order_is_decided_in_this_method": true, "net_moment_μB_per_formula_unit": 0.0, "site_moments_μB": {"Cu": [0.58, -0.58], "Rh": [0.11, -0.11], "O2": [0.09, -0.09]}, "list_of_orders": [{"order": "the ground state's order (spins opposed in all of the Cu–Cu pairs at 3.63 Å and none at 3.67 Å)", "energy_meV_per_magnetic_atom": -7.0}, {"order": "spins opposed in all of the Cu–Cu pairs at 3.63 Å and half at 3.67 Å", "energy_meV_per_magnetic_atom": -6.2}, {"order": "spins opposed in half of the Cu–Cu pairs at 3.63 Å and all at 3.67 Å", "energy_meV_per_magnetic_atom": -3.6}, {"order": "spins opposed in half of the Cu–Cu pairs at 3.63 Å and half at 3.67 Å", "energy_meV_per_magnetic_atom": -1.0}, {"order": "parallel spins", "energy_meV_per_magnetic_atom": 0}]}, "ground_state": {"method": "r²SCAN+U", "program": "dft", "energy_above_hull_meV_per_atom": 31}, "notes_on_the_results": {"notes": ["By their coarse meshes of k-points, the list's energies can be several meV off.", "Spins are opposed in all of the Cu–Cu pairs at 3.62 Å and in none at 3.67 Å. The spins form alternating (100) layers, 2.9 Å apart.", "This is the lowest state found from ten collinear starts. The list's distances and energies, per Cu, are from rougher runs with fewer k-points, on the structure relaxed from parallel spins. With the two compared states relaxed and with the full k-points, this state lies 7.1 meV per Cu below parallel spins. The list leaves out further states, from +0.1 up.", "The electrons with a U may settle in several states, and this is the lowest that a search found in this cell. A run that starts from free atoms' orbitals, with high parallel spins, ends instead in a metal. That lies 2 meV per atom above the lowest state that a search of the orbitals finds, with both on a starting guess that a learned potential had relaxed and DFT hadn't."]}}